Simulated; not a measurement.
{"material": "amorphous In₁₆P₁₂Te₇₂", "family": "selector and phase-change alloys", "design": {"base": "Te", "second": "In", "second_percent": 16, "third": "P", "third_percent": 12, "fourth": null, "fourth_percent": 0}, "nominal_atomic_percent": {"In": 16.0, "P": 12.0, "Te": 72.0}, "method": "A learned potential (a NEP) cooled 6 melts of about 100 atoms (starting temperature 1200 K) at 0.7 K/ps, under 0.3 GPa, and another, PET-MAD, annealed them. r²SCAN+rVV10 then relaxed each glass's atoms and volume at 0 K. The melts were cooled under a load, which was chosen to bring six trial glasses near their measured densities. So fast a quench leaves more disorder than a real glass has, and the composition may really crystallise or unmix. The cells were relaxed in r²SCAN+rVV10 at one k-point, without spin, first by VASP and then more tightly by our DFT code, which moved a cell's atoms by up to 0.77 Å. The density, the neighbours, the spectrum and HSE06's levels are our DFT code's, of the cells as it left them. The moduli, the formation energy and any dielectric constant are VASP's, of the cells as VASP had left them. A cell counts as relaxed if no force is over 0.15 eV/Å. A learned potential proposes how the ions follow a strain or a field, and directions in which it slides are pinned. That can leave one cell's modulus a fifth too high. The moduli are Voigt's averages, an upper bound. Neighbours are counted within 0.4 Å of the sum of their covalent radii but not across four-membered rings, and their means are over the atoms. The mean bond length averages each kind of bond's median. The formation energy is from the elements' crystals and molecules, whose runs had their own cutoff and k-meshes, with no correction. The electrons' responses are plain r²SCAN's. The spectrum is our DFT code's, of independent electrons on a 2×2×2 mesh, with the empty bands raised by HSE06's shift. Tauc's line is fitted where α is 100,000 to 400,000 per cm. The index is at 1550 nm, from that spectrum alone. The index leaves out the defects' absorption, below the Tauc gap or under 0.25 eV in r²SCAN. From that cut up to the foot of the range of Tauc's fit, or to 0.2 eV above the cut if that is higher, ε₂ is capped by a curve of Tauc's form, (1 − cut/E)², which is scaled to meet the spectrum there, so that ε₂ falls to zero with no step. That shape is a choice. The index's standard error holds the cut and the cap still. A nearly gapless cell's index can be a fifth from the others'. The gap between a cell's HSE06 levels is left out where its gap at Γ in r²SCAN+rVV10 is under 0.25 eV, as such a cell may have a lower state with spin. In plain r²SCAN the mean gap of the cells whose HSE06 gaps are given is 0.55 eV at Γ, but 0.39 eV on the spectrum's mesh, so a gap at Γ can overstate a cell's band gap.", "check_against_measurements": {"summary": "Against measurements on chalcogenide films and glasses, this method's mean error, and its root-mean-square error in a change, were: density 3% low and 4% (32 cases, and 1 with no value); Young's modulus 14% low and 20% (32 cases); index 7% high and 11% (18 cases); dielectric constant κ 4% high and 24% (8 cases, and 2 with no value); Tauc gap 22% low and 29% (27 cases). Over amorphous materials of all sorts, they were 1% high and 2% for 50 bond lengths, and 1% high and 13% for 53 coordination numbers. Between like materials the Tauc gap did no better than predicting no change. There were too few cases to judge dielectric constant κ. No formation energy or thermal conductivity was compared. The check didn't have the cap on the spectrum, or our DFT code's relaxation, spectra and levels, so the errors with those are untested.", "properties": {"density": {"bar": "met", "least_change_taken_as_resolved": "10%"}, "Young's modulus": {"bar": "missed, with an error in a change of 20%, against a bar of 13% and 44% for predicting no change", "least_change_taken_as_resolved": "22%"}, "refractive index": {"bar": "missed, with an error in a change of 11%, against a bar of 3.5% and 22% for predicting no change", "least_change_taken_as_resolved": "13%"}, "mean bond length": {"bar": "missed, with an error in a change of 2.7% among films, against a bar of 2% and 22% for predicting no change", "least_change_taken_as_resolved": "4%"}, "mean coordination number": {"bar": "missed, with an error in a change of 13% (15% among films), against a bar of 10% and 69% for predicting no change", "least_change_taken_as_resolved": "17%"}}, "failed": {"Tauc gap, between like materials": "an error in a change of 29%, against a bar of 9% and 24% for predicting no change"}}, "density_g_per_cm3": {"mean": 5.482, "standard_error": 0.039, "cells": 6}, "youngs_modulus_gpa": null, "refractive_index": {"mean": 4.132, "standard_error": 0.068, "cells": 6}, "tauc_gap_ev": {"mean": 0.766, "standard_error": 0.04, "cells": 6}, "mean_coordination": {"mean": 2.82, "standard_error": 0.037, "cells": 6}, "mean_bond_length_angstrom": {"mean": 2.771, "standard_error": 0.005, "cells": 6}, "formation_energy_ev_per_atom": {"mean": -0.043, "standard_error": 0.002, "cells": 6}, "reuss_lower_bound_on_youngs_modulus_gpa": null, "neighbours": {"In": {"P": {"number": 0.062, "median_distance_angstrom": 2.646}, "Te": {"number": 4.188, "median_distance_angstrom": 2.859}}, "P": {"In": {"number": 0.083, "median_distance_angstrom": 2.646}, "P": {"number": 2.194, "median_distance_angstrom": 2.241}, "Te": {"number": 0.819, "median_distance_angstrom": 2.533}}, "Te": {"In": {"number": 0.931, "median_distance_angstrom": 2.859}, "P": {"number": 0.137, "median_distance_angstrom": 2.533}, "Te": {"number": 1.389, "median_distance_angstrom": 2.842}}}, "spectrum": {"note": "Near and below the gap it includes the defect states that so fast a quench leaves. There one cell's transition can dominate, and so coarse a mesh can exaggerate it.", "photon_energy_ev": [0.3, 0.8, 1.3, 1.8, 2.3, 2.8, 3.3, 3.8], "epsilon_2": [0.0, 2.493, 7.075, 13.254, 16.406, 15.977, 13.734, 10.763]}, "each_cells_hse06_gap_between_levels_at_gamma_ev": [0.918, 0.953, null, 0.938, 0.945, 0.338], "hse06_shift_of_the_spectrum_ev": 0.314, "each_cells_refractive_index": [4.105, 4.074, 4.378, 3.966, 3.981, 4.269], "notes_on_the_results": {"why_null": "Values of youngs_modulus_gpa and reuss_lower_bound_on_youngs_modulus_gpa that aren't known to be sound are left out.", "remarks": ["Cell 2 gave no response to a field. As VASP had left it, its electrons didn't converge along every axis, and its response is left out.", "Cell 3 gave no response to a field. As VASP had left it, its gap in r²SCAN is under 0.25 eV, which is too narrow for a finite field.", "Cell 4 gave no response to a field. As VASP had left it, its electrons didn't converge along every axis, and its response is left out.", "HSE06's highest filled and lowest empty levels at Γ may be a defect's.", "HSE06's shift is how much further apart it puts the six levels on each side of the gap, on average, than r²SCAN does.", "Tauc's line is fitted to the cells' mean r²SCAN spectrum of independent electrons, raised by HSE06's shift, where α is 100,000 to 400,000 cm⁻¹.", "The cells that have a spectrum have a mean density of 5.482 g/cm³.", "These cells' mean spectrum absorbs at the index's wavelength (α is about 20,000 cm⁻¹, before any cap), so that figure is the real part.", "The index depends on the place and the shape of its cut. With a linear ramp from 0.2 eV below the cut to 0.2 eV above it, in place of the cap, it would be 4.139."]}, "run_times": ["melt and quench on a learned NEP in LAMMPS, and an anneal on PET-MAD-S 1.6, 6 runs (100 atoms): 1,036 to 1,091 s each on 4 vCPUs (AMD EPYC).", "r²SCAN+rVV10 relaxation in our DFT code, 6 runs (100 atoms): 128 to 338 s each on 8 vCPUs (AMD EPYC, Intel Xeon).", "r²SCAN optical spectrum and HSE06 levels in our DFT code, 6 runs (100 atoms): 129 to 352 s each on 16 vCPUs (AMD EPYC, Intel Xeon)."]}